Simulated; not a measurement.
{"series": "CFO*, on the clean faces of conductors", "what_changes": "the face", "about": "These values are gathered from the members' own records, and the series may have further members that aren't given here. A pair of members is compared in the methods that have both. The methods disagree on it if two put it in opposite orders, each by more than any stated margin, and it's otherwise too close to tell if one is within that margin. Signs are counted likewise. A percentage is null where the mean size is within the margin. Agreement between methods doesn't show that they're right.", "quantities": [{"quantity": "the energy of H2O(g) + CH4(g) + HF(g) → CFO* + 3.5 H2(g), in eV", "methods_and_checks": ["Plane-wave PAW DFT. rev-vdW-DF2 made the structures and vibrations, from starts that learned potentials proposed, and r²SCAN+rVV10, optB88-vdW and RPBE are single points on those structures. optB88-vdW is close kin to rev-vdW-DF2, so their agreement shows little, and RPBE has no dispersion, so it binds large fragments too weakly. A star marks what is adsorbed. Each fragment is alone in its cell on a clean face, where a film that grows is crowded and rough. Energies are electronic, with no zero-point energy unless they say so. Against 9 binding energies of H, O and small molecules on Ru, Rh and Ir, derived from measurements, the mean absolute error was 0.33 eV (29% of the mean size) in rev-vdW-DF2, 0.49 (43%) in r²SCAN+rVV10, 0.33 (29%) in optB88-vdW and 0.29 (25%) in RPBE. In rev-vdW-DF2, all of them were too strong. RPBE's error is mostly that of NH₃ and two alkanes, which it binds too weakly or not at all. In rev-vdW-DF2, 7 differences between them of over 0.2 eV (0.61 on average) were 25% off, and 100% had the right sign. So rev-vdW-DF2 missed our pass mark (0.2 eV and 25%, with differences under 50% off and 85% right in sign). Trends between faces are barely tested. No measured case had a halogen, a precursor or a large ligand, or was on Mo or a compound."], "members": [{"member": "Co(0001)", "rev-vdW-DF2": 1.78, "r²SCAN+rVV10": 2.0, "optB88-vdW": 1.69, "RPBE": 2.55}, {"member": "Cu(111)", "rev-vdW-DF2": 2.42, "r²SCAN+rVV10": 2.46, "optB88-vdW": 2.31, "RPBE": 3.09}, {"member": "Ir(100)", "rev-vdW-DF2": 1.25, "r²SCAN+rVV10": 1.28, "optB88-vdW": 1.17, "RPBE": 1.97}, {"member": "Ir(111)", "rev-vdW-DF2": 1.47, "r²SCAN+rVV10": 1.48, "optB88-vdW": 1.4, "RPBE": 2.23}, {"member": "Ir(211)", "rev-vdW-DF2": 0.94, "r²SCAN+rVV10": 0.97, "optB88-vdW": 0.88, "RPBE": 1.57}, {"member": "Mo(110)", "rev-vdW-DF2": 0.79, "r²SCAN+rVV10": 0.83, "optB88-vdW": 0.73, "RPBE": 1.68}, {"member": "Pt(111)", "rev-vdW-DF2": 1.78, "r²SCAN+rVV10": 1.85, "optB88-vdW": 1.67, "RPBE": 2.38}, {"member": "Rh(100)", "rev-vdW-DF2": 1.23, "r²SCAN+rVV10": 1.22, "optB88-vdW": 1.18, "RPBE": 2.13}, {"member": "Rh(111)", "rev-vdW-DF2": 1.56, "r²SCAN+rVV10": 1.6, "optB88-vdW": 1.47, "RPBE": 2.3}, {"member": "Rh(211)", "rev-vdW-DF2": 1.31, "r²SCAN+rVV10": 1.38, "optB88-vdW": 1.22, "RPBE": 1.93}, {"member": "Ru(0001)", "note": "In DFT 1 of its 4 starts didn't stay whole, and the lowest of those became CO* + F*, so this minimum may be a high and short-lived one, whose energy is no guide to how strongly the face binds it.", "rev-vdW-DF2": 1.38, "r²SCAN+rVV10": 1.45, "optB88-vdW": 1.3, "RPBE": 2.13}, {"member": "W(110)", "rev-vdW-DF2": 0.72, "r²SCAN+rVV10": 0.74, "optB88-vdW": 0.68, "RPBE": 1.59}], "agreement": {"margin": 0.05, "all methods but RPBE": {"on_each_member's_sign": {"agree": 12, "disagree": 0}, "on_each_pair's_order": {"agree": 60, "disagree": 0, "too_close_to_tell": 6}}, "all methods": {"on_each_member's_sign": {"agree": 12, "disagree": 0}, "on_each_pair's_order": {"agree": 57, "disagree": 3, "too_close_to_tell": 6}}, "r²SCAN+rVV10 against rev-vdW-DF2": {"on_each_member's_sign": {"agree": 12, "disagree": 0}, "on_each_pair's_order": {"agree": 63, "disagree": 0, "too_close_to_tell": 3}, "mean_difference": 0.0525, "mean_absolute_difference_as_percent_of_the_mean_size": 3.9, "mean_absolute_difference_in_changes_between_members_as_percent_of_their_mean_size": 10.2}, "optB88-vdW against rev-vdW-DF2": {"on_each_member's_sign": {"agree": 12, "disagree": 0}, "on_each_pair's_order": {"agree": 61, "disagree": 0, "too_close_to_tell": 5}, "mean_difference": -0.0775, "mean_absolute_difference_as_percent_of_the_mean_size": 5.6, "mean_absolute_difference_in_changes_between_members_as_percent_of_their_mean_size": 4.8}, "RPBE against rev-vdW-DF2": {"on_each_member's_sign": {"agree": 12, "disagree": 0}, "on_each_pair's_order": {"agree": 59, "disagree": 2, "too_close_to_tell": 5}, "mean_difference": 0.743, "mean_absolute_difference_as_percent_of_the_mean_size": 53.6, "mean_absolute_difference_in_changes_between_members_as_percent_of_their_mean_size": 22.4}}}]}